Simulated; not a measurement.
{"formula": "YSnTe3", "space_group": "C2/m", "property": "electric field gradients and quadrupole couplings", "method": {"name": "r²SCAN+rVV10", "program": "dft", "known_error": "In our tests on 74 crystals, 83 quadrupole couplings of various elements lay typically 10% from the measured ones, and within 25% four times in five, though small ones can be far off."}, "notes": ["The gradients are for atoms at rest. Vzz is the tensor's principal value of largest size. A site's number counts its element's sites in the structure's order.", "Spin–orbit coupling is left out, which can move the gradients at and beside Sn and Te. In our tests it moved some heavy elements' by next to nothing, and Bi's in Bi₂Se₃ by over half."], "caution": "Some of these results are doubtful; see the notes after them.", "structure": {"cell": {"a": 18.605, "b": 4.51, "c": 8.158, "beta": 104.19}, "sites": [["Y", "4i", 0.2191, 0, 0.2472], ["Sn", "4i", 0.4528, 0, 0.3042], ["Te", "4i", 0.0354, 0, 0.1743], ["Te", "4i", 0.1692, 0, 0.5793], ["Te", "4i", 0.3333, 0, 0.009]], "relaxed_in": "r²SCAN+rVV10", "starting_structure": "a calculated one from the Alexandria database"}, "values": {"sites": {"Y": {"Vzz_1e21_V_per_m2": -3.03, "asymmetry": 0.1}, "Sn": {"Vzz_1e21_V_per_m2": -13.9, "asymmetry": 0.02, "Vzz_axis": "at 21° to its shortest bond (to Te)"}, "Te1": {"Vzz_1e21_V_per_m2": 53.5, "asymmetry": 0.08}, "Te2": {"Vzz_1e21_V_per_m2": 7.43, "asymmetry": 0.39}, "Te3": {"Vzz_1e21_V_per_m2": 27.2, "asymmetry": 0.21}}}, "ground_state": {"method": "r²SCAN+rVV10", "program": "dft", "energy_above_hull_meV_per_atom": 71, "magnetic_order": "none"}, "notes_on_the_results": {"notes": ["By Löwdin's projections, Sn's p orbital along the axis of Vzz holds 0.76 electrons, and the two across it 0.63 each on average. These counts move charge from anions to cations, so they compare only between sites with like neighbours, and to about 0.03 electron. In our tests an imbalance of under 0.2 electron followed the gradient poorly.", "At Y, Te1, Te2 and Te3, a coarser mesh of k-points may change the gradient by up to a quarter, or by 0.04 × 10²¹ V/m² where it is small.", "The remaining notes are on the crystal's structure and ground state.", "The ground state's bands, in r²SCAN+rVV10, touch or overlap only slightly, and that functional can close a real gap."]}, "run_times": {"this_property": ["r²SCAN+rVV10 single point with electric field gradients, 2 runs (10 atoms): 24 s (600 k-points) and 43 s (1,296 k-points) on 16 vCPUs.", "r²SCAN+rVV10 single point (10 atoms, 288 k-points): 26 s on 16 vCPUs (AMD EPYC).", "Together these used 25 vCPU-minutes."]}}